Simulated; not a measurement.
{"formula": "Ba2BiFeS5", "space_group": "Pnma", "property": "band gap and magnetic moments under pressure", "method": {"name": "r²SCAN+rVV10, from cells of slightly less and more volume with the shape and atoms relaxed, at 0 K", "program": "dft", "known_error": "In our tests of r²SCAN on nine mostly stiff crystals without moments, the gap's dE/d ln V was on average 1.0 eV from the measured one and its dE/dP 7 meV per GPa, though a soft crystal's error per GPa can be many times that, and those tests say nothing of a magnet's slopes."}, "notes": ["The slopes leave out spin–orbit coupling, which can change them.", "The remaining notes are on the crystal's structure and ground state.", "Without a U, the gap in r²SCAN+rVV10 of a compound with moments on an open d shell can be several times too narrow.", "r²SCAN+rVV10 can choose the wrong magnetic order, or give one to a crystal that really has none."], "structure": {"cell": {"a": 12.099, "b": 8.896, "c": 8.831}, "sites": [["Ba", "8d", 0.1773, 0.0098, 0.1138], ["Bi", "4c", 0.4855, 0.25, 0.9625], ["Fe", "4c", 0.4048, 0.25, 0.3265], ["S", "4c", 0.0043, 0.25, 0.9651], ["S", "4c", 0.2243, 0.25, 0.3819], ["S", "4c", 0.2857, 0.25, 0.8695], ["S", "8d", 0.0549, 0.5466, 0.6809]], "relaxed_in": "r²SCAN+rVV10", "starting_structure": "a measured one from the Crystallography Open Database"}, "values": {"gap_slope_with_pressure_meV_per_GPa": -59.5, "gap_slope_with_log_volume_eV": 2.04, "least_direct_gap_slope_with_log_volume_eV": 1.86, "log_moment_slope_with_log_volume": 0.12, "hydrostatic_bulk_modulus_GPa": 34.3}, "ground_state": {"method": "r²SCAN+rVV10", "program": "dft", "energy_above_hull_meV_per_atom": 0, "band_gap_eV": 1.31, "band_gap_with_spin_orbit_eV": 1.23, "magnetic_order": "antiferromagnetic"}, "notes_on_the_results": {"notes": ["With 2% less and more volume (steps of 0.02 in ln V), and the shape and atoms relaxed, in the same magnetic order, the pressure changes by +0.71 and −0.66 GPa, which is a bulk modulus of 34.3 GPa. Each 1% of volume changes a by 0.30%, b by 0.08% and c by 0.62%.", "The r²SCAN+rVV10 gap changes by −41 meV when squeezed and by +41 meV when stretched, so dE/d ln V is 2.04 eV and dE/dP is −59.5 meV per GPa.", "The least direct gap changes by −37 meV when squeezed and by +37 meV when stretched, so its dE/d ln V is 1.86 eV and its dE/dP is −54.1 meV per GPa.", "The integral of the spin density's size, which is 0.55 μB per atom, changes by −0.26% when squeezed and by +0.24% when stretched, so d ln m/d ln V is 0.12."]}, "run_times": {"this_property": ["r²SCAN+rVV10 relaxation in a fixed cell, 9 runs (72 atoms, 24 k-points, spin-polarised): from 3.7 min (4 steps) to 9.2 min (5 steps) on 16 vCPUs (AMD EPYC), summing to 49 min.", "r²SCAN+rVV10 single point with band energies, 3 runs (72 atoms, 24 k-points, bands at 27 k-points, spin-polarised): 2.6 to 4.8 min each on 16 vCPUs (AMD EPYC), summing to 10 min.", "Together these used 16 vCPU-hours."]}}